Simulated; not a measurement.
{"formula": "RbTlVCl4", "space_group": "I4mm", "property": "magnetic ground state among collinear orders", "method": {"name": "r²SCAN+U+rVV10 (U = 1 eV on V)", "program": "dft", "known_error": "On oxides and halides with a U in our tests, it told rightly whether a magnet has a net moment or is an antiferromagnet in 158 of 184, missed measured ordered moments by 0.3 μB on average, and gave an order to 10 of 11 that really have none. Its competing phases and elements may have used any of our builds. Put on one zero, their energies agreed within 0.13 meV per atom in nine of ten, but about one magnetic run in fifty ended in another state."}, "notes": ["The moments are spins alone, and a site's is that within a sphere whose radius is about 0.4 of its atom's shortest bond.", "The values with spin–orbit coupling rest on a further run, with no atom moved and the spins started along c. All the others leave it out.", "In our tests on five chlorides and bromides, the gap in r²SCAN with a U was up to 1.5 eV too narrow.", "With spin–orbit coupling a gap in r²SCAN+U+rVV10 is usually too narrow, so it needn't be nearer the real one than the gap without."], "caution": "Some of these results are doubtful; see the notes after them.", "values": {"magnetic_order": "antiferromagnetic", "kind_of_order_is_decided_in_this_method": true, "net_moment_μB_per_formula_unit": 0.0, "site_moments_μB": {"V": [2.47, -2.47]}, "with_spin_orbit": {"sizes_of_spin_moments_μB": {"V": 2.46}}, "without_it_on_the_same_k_points": {"sizes_of_spin_moments_μB": {"V": 2.47}}, "list_of_orders": [{"order": "the ground state's order (spins opposed in all of the V–V pairs at 4.93 Å and half at 8.69 Å)", "energy_meV_per_magnetic_atom": -35}, {"order": "spins opposed in half of the V–V pairs at 4.93 Å and half at 8.69 Å", "energy_meV_per_magnetic_atom": -18.4}, {"order": "spins opposed in none of the V–V pairs at 4.93 Å and all at 8.69 Å", "energy_meV_per_magnetic_atom": 0.0}, {"order": "parallel spins", "energy_meV_per_magnetic_atom": 0}]}, "structure": {"cell": {"a": 4.919, "c": 15.935}, "sites": [["Rb", "2a", 0, 0, 0], ["Tl", "2a", 0, 0, 0.2858], ["V", "2a", 0, 0, 0.6436], ["Cl", "2a", 0, 0, 0.4859], ["Cl", "2a", 0, 0, 0.8001], ["Cl", "4b", 0, 0.5, 0.145]], "relaxed_in": "r²SCAN+U+rVV10 (U = 1 eV on V)", "starting_structure": "a calculated one from the Alexandria database"}, "ground_state": {"method": "r²SCAN+U+rVV10", "program": "dft", "energy_above_hull_meV_per_atom": 33}, "notes_on_the_results": {"notes": ["By their coarse meshes of k-points, the list's energies can be several meV off.", "Spins are opposed in all of the V–V pairs at 4.92 Å and in none at 6.96 Å. The spins form alternating (110) layers, 3.5 Å apart. The pairs that Cl bridges at over 140° are V–Cl–V at 4.92 Å (179°), all opposed.", "This is the lowest state found from five collinear starts. The list's distances and energies, per V, are from rougher runs with fewer k-points, on the structure relaxed from parallel spins. With the two compared states relaxed and with the full k-points, this state lies 36 meV per V below parallel spins. The list leaves out the state without moments, which lies at +3021."]}}